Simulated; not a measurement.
{"formula": "K(NH3)2NH2", "space_group": "C222_1", "property": "band gap under pressure", "method": {"name": "r²SCAN+rVV10, from cells of slightly less and more volume with the shape and atoms relaxed, at 0 K", "program": "dft", "known_error": "In our tests of r²SCAN on nine mostly stiff crystals without moments, the gap's dE/d ln V was on average 1.0 eV from the measured one and its dE/dP 7 meV per GPa, though a soft crystal's error per GPa can be many times that."}, "notes": ["Its molecules, chains or layers are only weakly bound to one another, so the modulus, and any slope per GPa, is rough.", "The remaining notes are on the crystal's structure and ground state.", "The gap in r²SCAN+rVV10 is typically 20 to 30% too narrow, by our tests."], "structure": {"cell": {"a": 6.699, "b": 9.759, "c": 6.514}, "sites": [["K", "4b", 0, 0.0619, 0.25], ["N", "4a", 0.6783, 0, 0], ["N", "8c", 0.2307, 0.1799, 0.912], ["H", "8c", 0.0818, 0.4968, 0.8783], ["H", "8c", 0.1314, 0.3426, 0.4695], ["H", "8c", 0.2072, 0.2829, 0.9378], ["H", "8c", 0.2438, 0.1649, 0.7574]], "relaxed_in": "r²SCAN+rVV10", "starting_structure": "a calculated one from the Materials Project"}, "values": {"gap_slope_with_pressure_meV_per_GPa": 215, "gap_slope_with_log_volume_eV": -3.68, "least_direct_gap_slope_with_log_volume_eV": -3.63, "hydrostatic_bulk_modulus_GPa": 17.1}, "ground_state": {"method": "r²SCAN+rVV10", "program": "dft", "energy_above_hull_meV_per_atom": 0, "band_gap_eV": 3.0, "magnetic_order": "none"}, "notes_on_the_results": {"notes": ["With 2% less and more volume (steps of 0.02 in ln V), and the shape and atoms relaxed, the pressure changes by +0.36 and −0.32 GPa, which is a bulk modulus of 17.1 GPa. Each 1% of volume changes a by 0.49%, b by 0.25% and c by 0.27%.", "The r²SCAN+rVV10 gap changes by +75 meV when squeezed and by −72 meV when stretched, so dE/d ln V is −3.68 eV and dE/dP is 215.2 meV per GPa.", "The least direct gap changes by +74 meV when squeezed and by −71 meV when stretched, so its dE/d ln V is −3.63 eV and its dE/dP is 212.3 meV per GPa."]}, "run_times": {"this_property": ["r²SCAN+rVV10 relaxation in a fixed cell, 6 runs (24 atoms, 192 k-points): from 10 s (1 step) to 22 s (6 steps) on 16 vCPUs (AMD EPYC), summing to 85 s.", "r²SCAN+rVV10 single point with band energies, 3 runs (24 atoms, 48 k-points, bands at 47 k-points): 5 to 8 s each on 16 vCPUs (AMD EPYC), summing to 18 s.", "Together these used 27 vCPU-minutes."]}}